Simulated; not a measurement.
{"formula": "Hf4AuC2Sb", "space_group": "P-6m2", "property": "Mössbauer parameters", "of": {"nucleus": "197Au"}, "method": {"name": "r²SCAN", "program": "dft", "known_error": "Those of linear gold(I) were 11 to 38% too small, and those of square-planar gold(III) up to 1.9 mm/s off, most of all where the measured one is near zero."}, "notes": ["Spin–orbit coupling is left out, which can move the gradients at and beside Hf, Au and Sb. In our tests it moved some heavy elements' by next to nothing, and Bi's in Bi₂Se₃ by over half.", "The line was fitted to shifts from −1.47 to +2.45 mm/s, so one outside that range may be further off."], "values": {"sites": {"Au": {"isomer_shift_mm_per_s": null, "quadrupole_splitting_mm_per_s": -4.82, "Vzz_1e21_V_per_m2": -45.4, "asymmetry": 0, "Vzz_axis": "along c"}}}, "structure": {"cell": {"a": 3.339, "c": 13.944}, "sites": [["Hf", "2g", 0, 0, 0.3358], ["Hf", "2h", "1/3", "2/3", 0.158], ["Au", "1a", 0, 0, 0], ["C", "2i", "2/3", "1/3", 0.2485], ["Sb", "1d", "1/3", "2/3", 0.5]], "relaxed_in": "r²SCAN", "starting_structure": "a calculated one from the Open Quantum Materials Database"}, "ground_state": {"method": "r²SCAN", "program": "dft", "energy_above_hull_meV_per_atom": 50, "magnetic_order": "none"}, "notes_on_the_results": {"notes": ["The parameters are for atoms at rest. Velocities are for the γ ray of 77.3 keV. The splitting has the sign of eQVzz, for the ground level's tabulated quadrupole moment Q of +547 mb (Stone, IAEA, INDC(NDS)-0833, 2021).", "At Au the isomer shift comes out as +6.02 mm/s.", "By Löwdin's projections in the DFT code, Au's d orbitals hold 9.56 electrons, and dxy + dx²−y² − (dxz + dyz)/2 − dz² is +0.07, with z along the axis of Vzz. These counts move charge from anions to cations, so they compare only between sites with like neighbours, and to about 0.03 electron. A positive imbalance makes Vzz more positive, but uneven p orbitals, which aren't counted, often outweigh it.", "The isomer shift is against a source in Pt, from the density at the nucleus by a straight line that is fitted to the measured shifts of 12 sites. It misses those by nearly a fifth of their range, so the shift isn't given as a value."]}, "run_times": {"this_property": ["r²SCAN single point with electric field gradients (8 atoms, 3,456 k-points): 5.9 min on 4 vCPUs (Intel Xeon).", "r²SCAN single point with electric field gradients on a coarser k-mesh as a check (8 atoms, 1,805 k-points): 45 s on 4 vCPUs (Intel Xeon).", "r²SCAN single point (8 atoms, 900 k-points): 43 s on 4 vCPUs (AMD EPYC).", "Together these used 29 vCPU-minutes."]}}